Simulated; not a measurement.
{"formula": "CsUCl4", "space_group": "C2/c", "property": "electric field gradients and quadrupole couplings", "method": {"name": "r²SCAN+U (U = 1 eV on uranium)", "program": "dft", "known_error": "In our tests on 74 crystals, none a known magnet or with a U, 83 quadrupole couplings lay typically 10% from the measured ones, but small ones can be far off, and in four salts with nearly degenerate d orbitals Fe's Mössbauer splittings were mostly 1.6 to 3 times too large."}, "notes": ["The gradients are for atoms at rest. Vzz is the tensor's principal value of largest size. A coupling is the size of eQVzz/h, for the isotope's tabulated quadrupole moment Q (Stone, IAEA, INDC(NDS)-0833, 2021). A site's number counts its element's sites in the structure's order.", "Spin–orbit coupling is left out, which can move the gradients at and beside U. In our tests it moved some heavy elements' by next to nothing, and Bi's in Bi₂Se₃ by over half.", "The gradients are those of the magnetic state, whose order, uneven filling of the orbitals or slight distortion can give a site a gradient or an asymmetry that the structure's symmetry forbids. Where it makes a site's atoms differ, the largest is given. An NQR line leaves out the hyperfine field of that order, which would split it.", "The remaining notes are on the crystal's structure and ground state.", "The ground state's moments on uranium are the spins alone, without the orbital moments that spin–orbit coupling brings. The real moments on uranium, and their order, may be quite different, or they may vanish.", "The ground state's two gaps alone don't show whether spin–orbit coupling has inverted the bands.", "In our tests on UO₂, CeO₂ and CeF₃, the gap in r²SCAN+U was about 1 to 3 eV too narrow (against the measured gaps in Chen and Kaltsoyannis, J. Phys. Chem. C 126, 11426, 2022; Lukens et al., Chemical Science, 2023; and Itoh et al., Journal of Luminescence, 2009).", "r²SCAN+U can choose the wrong magnetic order, or give one to a crystal that really has none."], "caution": "The crystal's structure or ground state is in some doubt; see the notes after the results.", "values": {"sites": {"Cs": {"Vzz_1e21_V_per_m2": 4.35, "asymmetry": 0.01, "isotope": "133Cs", "quadrupole_coupling_size_MHz": 0.361, "highest_NQR_line_MHz": 0.077}, "U": {"Vzz_1e21_V_per_m2": null}, "Cl1": {"Vzz_1e21_V_per_m2": -6.85, "asymmetry": 0.4, "Vzz_axis": "at 87° to its shortest bond (to U)", "isotope": "35Cl", "quadrupole_coupling_size_MHz": 13.5, "highest_NQR_line_MHz": 6.95}, "Cl2": {"Vzz_1e21_V_per_m2": -6.98, "asymmetry": 0.38, "Vzz_axis": "at 90° to its shortest bond (to U)", "isotope": "35Cl", "quadrupole_coupling_size_MHz": 13.8, "highest_NQR_line_MHz": 7.05}}}, "structure": {"cell": {"a": 8.591, "b": 14.735, "c": 6.868, "beta": 103.05}, "sites": [["Cs", "4e", 0, 0.1466, 0.25], ["U", "4e", 0, 0.499, 0.25], ["Cl", "8f", 0.0829, 0.3509, 0.5252], ["Cl", "8f", 0.2358, 0.0483, 0.9271]], "relaxed_in": "r²SCAN+U (U = 1 eV on uranium)", "starting_structure": "a calculated one from the Alexandria database"}, "ground_state": {"method": "r²SCAN+U", "program": "dft", "energy_above_hull_meV_per_atom": 65, "magnetic_order": "ferromagnetic", "kind_of_order_is_decided_in_this_method": false}, "notes_on_the_results": {"notes": ["In 10²¹ V/m², Vzz comes out as −9.34 (asymmetry 0.40) at U. That isn't given as a value, since the f shell may be partly filled, and this calculation can't be relied on for which of its orbitals are filled.", "By Löwdin's projections, Cl1's p orbital along the axis of Vzz holds 1.87 electrons, and the two across it 1.76 each on average; Cl2's p orbital along the axis of Vzz holds 1.88 electrons, and the two across it 1.76 each on average. These counts move charge from anions to cations, so they compare only between sites with like neighbours, and to about 0.03 electron. In our tests an imbalance of under 0.2 electron followed the gradient poorly.", "The remaining notes are on the crystal's structure and ground state.", "The magnetic order is undecided, since the lowest states are too close to rank with confidence.", "The electrons with a U may settle in several states, and this is the lowest that a search found in this cell."]}, "run_times": {"this_property": ["r²SCAN+U single point with electric field gradients (12 atoms, 160 k-points, spin-polarised): 48 s on 16 vCPUs (AMD EPYC).", "r²SCAN+U single point (12 atoms, 160 k-points, spin-polarised): 86 s on 16 vCPUs (Intel Xeon).", "Together these used 36 vCPU-minutes."]}}